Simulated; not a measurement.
{"formula": "Tl6TaCl12", "space_group": "R-3", "property": "relaxed structure and formation energy", "method": {"name": "r²SCAN+rVV10", "program": "our DFT code"}, "notes": ["The values with spin–orbit coupling rest on a further run, with no atom moved and the spins started along c. All the others leave it out. In our tests on six compounds, our DFT code and VASP differed by 0.01 eV per atom on average in the coupling's effect on the formation energy.", "The hull is built from a list of measured and predicted phases of these elements, in the same method. Most of those were relaxed by a learned potential and then loosely by DFT, which in a few left the potential's cell as it was.", "In our tests the cohesive energies of 22 transition metals missed by 0.4 eV per atom on average, and a compound carries its elements' errors in proportion.", "Without spin–orbit coupling, which lowers free atoms of Tl, Pb, Bi and Po, the cohesive energy is too high.", "The states at the Fermi level are averaged over about 0.1 eV.", "A label such as Cl1 counts that element's sites, in the structure's order.", "The formation energy is relative to hcp Tl, bcc Ta and Cl₂ molecules.", "Our list of phases has no other structure of this formula, so none was compared.", "Without a U, r²SCAN+rVV10 can turn an insulating oxide or halide with moments into a metal.", "r²SCAN+rVV10 can give a metal moments that are too large, or that the real one lacks, and can choose the wrong order."], "caution": "Some of these results are doubtful; see the notes after them.", "values": {"formation_energy_eV_per_atom": -1.252, "energy_above_hull_meV_per_atom": 106, "cohesive_energy_eV_per_atom": 3.26, "band_gap_eV": 0.0, "states_at_fermi_level_per_eV_per_atom": 0.58, "unenhanced_sommerfeld_coefficient_mJ_per_K2_per_mol_of_atoms": 1.38, "density_g_per_cm3": 5.26, "volume_Å3_per_atom": 30.47, "magnetic_order": "ferromagnetic", "kind_of_order_is_decided_in_this_method": false, "net_moment_μB_per_formula_unit": 0.78, "formation_energy_with_spin_orbit_eV_per_atom": -1.199, "band_gap_with_spin_orbit_eV": 0.0, "states_at_fermi_level_with_spin_orbit_per_eV_per_atom": 0.59, "dimensions_of_bonding": 3, "is_polar": false, "nearest_neighbours_Å": {"Ta–Cl": 2.36, "Tl–Cl": 2.9}, "neighbours": {"Tl": "7 Cl at 2.90 to 3.51 Å", "Ta": "6 Cl at 2.36 Å [TaCl₆ octahedron]", "Cl1": "4 Tl at 2.90 to 3.10 Å", "Cl2": "1 Ta at 2.36 Å and 3 Tl (1 at 3.41, 1 at 3.48 and 1 at 3.51 Å)"}, "lowest_mixture_of_other_formulas": [{"formula": "TlTaCl6", "space_group": "C2/c", "share_of_atoms": 0.421, "formation_energy_eV_per_atom": -1.597, "structure_is_from": "the Materials Project"}, {"formula": "TlCl", "space_group": "Pm-3m", "share_of_atoms": 0.316, "formation_energy_eV_per_atom": -1.214, "structure_is_from": "the Materials Project"}, {"formula": "Tl2Cl3", "space_group": "Pnma", "share_of_atoms": 0.263, "formation_energy_eV_per_atom": -1.147, "structure_is_from": "the Materials Project"}], "energy_above_that_mixture_meV_per_atom": 106}, "structure": {"cell": {"a": 12.945, "c": 11.967}, "sites": [["Tl", "18f", 0.044, 0.2691, 0.6191], ["Ta", "3a", 0, 0, 0], ["Cl", "18f", 0.0355, 0.2045, 0.377], ["Cl", "18f", 0.0677, 0.1714, 0.8868]], "relaxed_in": "r²SCAN+rVV10", "before_relaxation": {"source": "a calculated one from the Alexandria database", "space_group": "R-3", "cell": {"a": 13.877, "c": 12.854}, "sites": [["Tl", "18f", 0.0146, 0.2319, 0.629], ["Ta", "3a", 0, 0, 0], ["Cl", "18f", 0.0123, 0.2164, 0.3915], ["Cl", "18f", 0.0142, 0.1467, 0.8938]]}}, "notes_on_the_results": {"notes": ["DFT reaches this structure both by itself and after a learned potential has taken the relaxation's first steps. No distortion of lower symmetry was looked for, except any that an order of spins or orbitals brings, so the crystal may be unstable against one.", "The crystal's relaxation moved far from the starting structure.", "Through its 7 Cl, Tl shares edges with 8 Tl and 1 Ta, and corners with 2 Tl and 1 Ta. Through its 6 Cl, Ta shares edges with 6 Tl, and corners with 6 Tl.", "The magnetic order is undecided, since no order with opposed spins was tried.", "Its Fermi level lies about 0.2 eV below a gap of about 1.7 eV, with 1 hole between them for every 19 atoms."], "on_the_method": {"known_error": "On compounds with a large volume per atom in our tests, it missed measured formation enthalpies by 0.06 eV per atom and volumes by 1.7% on average. Its competing phases and elements may have used any of our builds. Put on one zero, their energies agreed within 0.13 meV per atom in nine of ten, but about one magnetic run in fifty ended in another state."}}, "run_times": {"relaxation_and_ground_state": ["The learned potential PET-MAD, first guess at the structure, which DFT may not use (19 atoms): 9 s on 4 vCPUs (Intel Xeon).", "Our DFT code, r²SCAN+rVV10 single point, 4 runs (19 atoms): from 8 s (54 k-points, light settings) to 11 s (3×3×3 k-mesh, spin-polarised) on 16 vCPUs (Intel Xeon), summing to 40 s.", "Our DFT code, r²SCAN+rVV10 relaxation, 5 runs (19 atoms): from 17 s (3×3×3 k-mesh, spin-polarised, 9 steps) to 79 s (81 k-points, spin-polarised, 10 steps) on 16 vCPUs (Intel Xeon), summing to 2.8 min.", "Our DFT code, r²SCAN+rVV10 single point (19 atoms, 54 k-points, spin-polarised, light settings): 20 s on 16 vCPUs (Intel Xeon).", "Our DFT code, r²SCAN+rVV10 single point with band energies, 2 runs (19 atoms, 160 k-points, spin-polarised): 40 s (bands at 47 k-points) and 85 s (bands at 80 k-points) on 16 vCPUs (Intel Xeon).", "Our DFT code, r²SCAN+rVV10 single point with density of states (19 atoms, 54 k-points, 432-point k-mesh for the density of states, spin-polarised): 21 s on 16 vCPUs (Intel Xeon).", "Our DFT code, r²SCAN+rVV10+SOC single point with density of states (19 atoms, 54 k-points, 432-point k-mesh for the density of states): 2.3 min on 16 vCPUs (Intel Xeon).", "Together these used 2.3 vCPU-hours."]}}